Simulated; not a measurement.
{"formula": "Mg30FeNbO32", "space_group": "P4/mmm", "property": "effective masses", "method": {"name": "r²SCAN+U without spin–orbit coupling or phonons, as the bare bands' conductivity masses, averaged over each edge's carriers at 300 K", "program": "The DFT code and BoltzTraP2 26.3.1"}, "notes": ["A carrier's mass is the harmonic mean over directions.", "The distance to the next band is the least at one k-point, among the states within 0.1 eV of the edge.", "The masses are averaged over magnetic domains.", "A density-of-states mass is that of one band with both spins which would hold as many carriers.", "The moments are held in their order, which a real crystal may have lost at 300 K. Another order, even of nearly the same energy, can halve or double a heavy mass.", "Values are capped at 50 mₑ. A heavier mass is only rough, and the interpolation's noise can make it far too light.", "The calculated cell is nearly 32 copies of a smaller one. That folds the bands, so the next band can be the same one, brought from another wavevector.", "These masses can depend strongly on the U, and with the same U two codes differed by a quarter in one of our tests. Real carriers in such a crystal may hop as small polarons, which are left out.", "The remaining notes are on the crystal's structure and ground state.", "r²SCAN+U can choose the wrong magnetic order, or give one to a crystal that really has none."], "caution": "Some of these results are doubtful; see the notes after them.", "values": {"electron_mass_mₑ": "over 50", "electron_masses_by_direction_mₑ": {"in the ab plane": "over 50", "along c": "over 50"}, "electron_density_of_states_mass_mₑ": 11, "effective_density_of_conduction_states_at_300_K_per_cm3": 8.6e+20, "distance_to_the_next_conduction_band_of_its_spin_eV": 0.1, "distance_to_the_conduction_bottom_of_the_other_spin_eV": 0.21, "hole_mass_mₑ": "over 50", "hole_masses_by_direction_mₑ": {"in the ab plane": "over 50", "along c": "over 50"}, "hole_density_of_states_mass_mₑ": 21, "effective_density_of_valence_states_at_300_K_per_cm3": 2.4e+21, "distance_to_the_next_valence_band_of_its_spin_eV": 0.0, "distance_to_the_valence_top_of_the_other_spin_eV": "over 3"}, "structure": {"cell": {"a": 8.452, "c": 8.464}, "sites": [["Mg", "1a", 0, 0, 0], ["Mg", "1c", 0.5, 0.5, 0], ["Mg", "2e", 0, 0.5, 0.5], ["Mg", "2f", 0, 0.5, 0], ["Mg", "4j", 0.2498, 0.2498, 0], ["Mg", "4k", 0.2486, 0.2486, 0.5], ["Mg", "8s", 0.2497, 0, 0.2492], ["Mg", "8t", 0.2479, 0.5, 0.2479], ["Fe", "1b", 0, 0, 0.5], ["Nb", "1d", 0.5, 0.5, 0.5], ["O", "2g", 0, 0, 0.243], ["O", "2h", 0.5, 0.5, 0.2376], ["O", "4i", 0, 0.5, 0.2481], ["O", "4l", 0.2505, 0, 0], ["O", "4m", 0.252, 0, 0.5], ["O", "4n", 0.2486, 0.5, 0], ["O", "4o", 0.2378, 0.5, 0.5], ["O", "8r", 0.25, 0.25, 0.2505]], "relaxed_in": "r²SCAN+U (U = 2.5 eV on Fe)", "starting_structure": "a calculated one from the Alexandria database"}, "ground_state": {"method": "r²SCAN+U", "program": "dft", "energy_above_hull_meV_per_atom": 70, "magnetic_order": "ferrimagnetic", "kind_of_order_is_decided_in_this_method": false}, "notes_on_the_results": {"notes": ["Electrons: 69 mₑ in the ab plane and 410 along c, with a harmonic mean of 96. Their density-of-states mass, that of one band with both spins which would hold as many carriers as all their valleys do, is 10.5 mₑ. At the edge's own wavevector, the next band of its spin lies 0.15 eV higher. Among the states within 0.1 eV of the edge, that vertical distance falls to about 0.10 eV. The other spin's edge lies about 0.21 eV higher.", "Holes: 58 mₑ in the ab plane and 110 along c, with a harmonic mean of 69. Their density-of-states mass, that of one band with both spins which would hold as many carriers as all their valleys do, is 21.2 mₑ. At the edge's own wavevector, the next band of its spin lies 0.01 eV lower. Among the states within 0.1 eV of the edge, that vertical distance falls to zero. The other spin's edge lies about 3.02 eV lower.", "The gap of these bands, 1.25 eV, is well under HSE06's, 2.13, but HSE06 can overstate the gaps of such compounds, so either may be the nearer.", "The interpolation failed our checks on a uniform k-mesh of 96 points, so these masses are from one of 250, with any finer points near the band edges.", "The remaining notes are on the crystal's structure and ground state.", "The lowest calculated mixture of competing phases rests on the fitted energy of Fe, with which that metal's compounds are usually off by 0.1 eV for each of its atoms, and seldom by over 0.3. Alloys and other metal-rich compounds of Fe are left out in r²SCAN+U, and one of them might lower the mixture.", "The magnetic order is undecided, since the lowest states are too close to rank with confidence.", "The crystal has moments on Nb, which has no U, and in our tests on such compounds the gap in r²SCAN+U was typically a third of HSE06's."], "on_the_method": {"known_error": "We have no test on magnets or on bands as narrow as its electrons' and holes', whose masses depend strongly on the functional and the U, and whose real carriers often hop as small polarons."}}, "run_times": {"this_property": ["r²SCAN+U single point with band energies, 15 runs (64 atoms, 96 k-points, spin-polarised): from 41 s (bands at 1 k-point) to 8.0 min (bands at 160 k-points) on 16 vCPUs (Intel Xeon), summing to 60 min.", "BoltzTraP2, band interpolation and Boltzmann transport, 2 runs (64 atoms, 7 bands): 2 s (88 irreducible k-points) and 5 s (267 irreducible k-points) on 4 vCPUs.", "Together these used 16 vCPU-hours."]}}